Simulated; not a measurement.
{"formula": "WC", "space_group": "P-6m2", "property": "electron–phonon coupling and superconductivity", "method": {"name": "Harmonic phonons and their coupling to the electrons by linear response in r²SCAN, without spin–orbit coupling, and then the isotropic Eliashberg equations, with an assumed μ* of 0.13, the conventional value (arXiv:cond-mat/9604124), which we take at the phonons' root mean square energy", "program": "dft", "known_error": "In our tests on 39 superconductors it gave 0.3 to 5.5 times the measured transition temperature, and typically 1.3 times, on 20 its λ was typically 1.5 times the value inferred from experiment, and a few metals that hardly superconduct, or don't, got transitions of up to 12 K."}, "notes": ["The mesh of phonons stands for a supercell 12 Å wide. The electrons' smearing of 0.4 eV, with which the phonons were calculated, can hide a weak charge-density wave.", "Spin–orbit coupling is left out, which may matter with W.", "A transition temperature of zero means that none was found down to 0.1 K."], "structure": {"cell": {"a": 2.912, "c": 2.836}, "sites": [["W", "1a", 0, 0, 0], ["C", "1d", "1/3", "2/3", 0.5]], "relaxed_in": "r²SCAN", "starting_structure": "a measured one from the Crystallography Open Database"}, "values": {"electron_phonon_coupling_lambda": 0.16, "lambda_by_the_element_that_moves": {"W": 0.07, "C": 0.09}, "three_lowest_branches_share_of_lambda_percent": 45, "most_strongly_coupled_share_of_the_zone_that_gives_half_of_lambda_percent": 18, "superconducting_temperature_K": 0.0, "superconducting_temperature_at_other_mu_star_K": {"0.10": 0, "0.16": 0}, "superconducting_temperature_anisotropic_K": 0.0, "sommerfeld_coefficient_with_phonon_enhancement_mJ_per_K2_per_mol_of_formula_units": 0.74, "states_of_both_spins_at_fermi_level_per_eV_per_atom": 0.14, "plasma_energy_eV": 3.1, "root_mean_square_fermi_speed_1e6_m_per_s": 0.54, "coupling_weighted_logarithmic_mean_phonon_energy_meV": 43, "coupling_weighted_root_mean_square_phonon_energy_meV": 59, "lambda_times_mean_square_phonon_energy_meV2": 540, "phonon_energy_below_which_half_of_lambda_lies_meV": 67, "highest_phonon_energy_meV": 94}, "measured": ["Measured: Sommerfeld coefficient 0.395 mJ/(K²·mol of atoms).", "Measured on WC (fcc, Fm-3m): superconducting temperature 10 K."], "ground_state": {"method": "r²SCAN", "program": "dft", "energy_above_hull_meV_per_atom": 0, "magnetic_order": "none"}, "notes_on_the_results": {"notes": ["With an eighth of the points on the mesh for the Fermi surface, λ comes out 3% lower. The full mesh's density of states is within 3% of the converged one. The phonons' own mesh wasn't refined. The phonons were calculated directly at only some of the wavevectors that would double the primitive cell, so an instability there could be missed. They are only interpolated at q = (0, 0, 0.5) and q = (0.5, 0, 0.5) in the reciprocal axes of the cell that is given."]}, "run_times": {"this_property": ["r²SCAN single point (2 atoms, 8×8×8 k-mesh): 1 s on 4 vCPUs (AMD EPYC).", "r²SCAN relaxation, 2 runs (2 atoms, 4 steps): 15 s (23×23×23 k-mesh) and 23 s (5,202 k-points) on 4 vCPUs (AMD EPYC).", "r²SCAN DFPT electron–phonon coupling with its ground state, Boltzmann resistivity and Eliashberg equations (2 atoms, 2,160 k-points, 80-point q-mesh, 80,000-point fine k- and q-mesh): 13 min on 16 vCPUs (Intel Xeon).", "Together these used 3.6 vCPU-hours."]}}